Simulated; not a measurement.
{"formula": "Pb2MgTeO6", "space_group": "R-3", "property": "orbital make-up of the electronic states", "method": {"name": "r²SCAN, with Löwdin's projections of the states", "program": "our DFT code", "known_error": "In our tests on 61 crystals, our DFT code and VASP agreed within 0.05 eV on a centre and 1 point on a share nine times in ten, but another choice of orbitals often changes a share by 10 to 60% of itself, and typically moves a centre by 0.1 eV, or by 0.3 for an early metal's d and 0.7 for a metal's p."}, "notes": ["Our DFT code projects the states on free atoms' orbitals, made orthogonal by Löwdin's method, and our own script averages over energy, so counts and shares are approximate.", "A shell's centre is the mean energy of the middle 80% of its filled states, over all its element's atoms, and its marks are the means around their 10% and 90% points. Its count includes its share of the bonds, so a formally empty shell has one too.", "What a shell has below the lowest energy that is counted, as in the 2s bands of N, O and F, is left out, so its count can be short.", "Energies are from the valence-band top, and states are counted down to −12 eV, or −17 for Pb 6s and Te 5s. A shell may have gaps between its marks, so its centre is a mean and needn't be a level. Weight in a distant band can pull a mark far out, and the centre too.", "The shares of the highest filled and the lowest empty state are means over any states that are degenerate with them. Those within 0.3 eV can differ, since a flatter band nearby can outweigh that state.", "The rest of the states lies in shells that aren't named, such as most elements' outer s, or in no orbital, as between the atoms. Most metals' empty p shells aren't projected on, so their neighbours' counts and shares take in part of that weight.", "These states are calculated without spin–orbit coupling, which would split Pb 6p and Te 5p.", "The remaining notes are on the crystal's structure and ground state.", "The gap in r²SCAN is typically 20 to 30% too narrow, by our tests."], "structure": {"cell": {"a": 5.668, "c": 13.778}, "sites": [["Pb", "6c", 0, 0, 0.2516], ["Mg", "3a", 0, 0, 0], ["Te", "3b", 0, 0, 0.5], ["O", "18f", 0.0158, 0.4714, 0.2475]], "relaxed_in": "r²SCAN", "starting_structure": "a calculated one from the Alexandria database"}, "values": {"filled_shells": {"Pb 6s": {"electrons_per_atom": 1.9, "centre_eV": -5.42, "lower_mark_eV": -7.1, "upper_mark_eV": -0.5}, "Pb 6p": {"electrons_per_atom": 0.9, "centre_eV": -3.09, "lower_mark_eV": -5.2, "upper_mark_eV": -1.5}, "Te 5s": {"electrons_per_atom": 0.7, "centre_eV": -9.52, "lower_mark_eV": -9.9, "upper_mark_eV": -9.1}, "Te 5p": {"electrons_per_atom": 1.2, "centre_eV": -5.54, "lower_mark_eV": -6.4, "upper_mark_eV": -4.8}, "O 2p": {"electrons_per_atom": 5.1, "centre_eV": -2.43, "lower_mark_eV": -6.0, "upper_mark_eV": -0.6}}, "shares_within_0.3_eV_of_the_valence_band_top_percent": {"O 2p": 79, "Pb 6s": 18, "Pb 6p": 1, "the rest": 2}, "shares_within_0.3_eV_of_the_conduction_band_bottom_percent": {"O 2p": 37, "Te 5s": 34, "Pb 6s": 2, "the rest": 26}, "shares_of_the_highest_filled_state_percent": {"O 2p": 75, "Pb 6s": 23, "Te 5p": 1, "the rest": 1}, "shares_of_the_lowest_empty_state_percent": {"O 2p": 36, "Te 5s": 34, "Pb 6s": 3, "the rest": 28}}, "ground_state": {"method": "r²SCAN", "program": "our DFT code", "energy_above_hull_meV_per_atom": 2, "magnetic_order": "none"}, "run_times": {"this_property": ["Our DFT code, r²SCAN single point with density of states (10 atoms, 6×6×6 k-mesh, 12×12×12 k-mesh for the density of states): 21 s on 16 vCPUs (Intel Xeon)."]}}